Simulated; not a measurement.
{"formula": "CuI", "space_group": "F-43m", "property": "the elastic constants, and the bulk, shear and Young's moduli", "method": {"name": "small strains, starting from the crystal as relaxed in OFR2", "program": "VASP 6.6.1", "run_in": "OFR2", "as_run": ["VASP strained the relaxed crystal, in OFR2."], "in_general": "The cell is strained slightly along each independent direction, its atoms are relaxed, and the elastic constants are read from the stresses, in the ground state's own method and magnetic order. The moduli are Hill's means for a dense polycrystal at 0 K. They say how a perfect crystal gives at first, and nothing of when it yields or breaks. Our DFT code, VASP or ABINIT gives the forces and stresses, and our own scripts fit the constants to them. Outside our DFT code they also relax the atoms, and they correct VASP's stress for its cutoff."}, "notes": ["VASP strained the relaxed crystal, in OFR2."], "values": {"bulk_modulus_in_GPa": 48, "shear_modulus_in_GPa": 16, "Young's_modulus_in_GPa": 43}, "structure": {"cell": {"a": 5.947}, "sites": [["Cu", "4a", 0, 0, 0], ["I", "4c", 0.25, 0.25, 0.25]], "relaxed_in": "OFR2", "starting_structure": "a measured one from the Crystallography Open Database"}, "notes_on_the_results": {"notes": ["Elastic constants in GPa (atoms relaxed under strains of about 1%): C₁₁ = 60.2, C₁₂ = 41.8, C₄₄ = 23.1.", "A polycrystal, by Hill's mean: bulk modulus 48.0 GPa, shear modulus 16.0 GPa, Young's modulus 43.1 GPa, Poisson's ratio 0.35."]}, "run_times": {"this_calculation": ["The learned potential PET-OMat, finite-difference Hessian to precondition DFT's relaxation, 2 runs (2 atoms): 12 to 14 s each on 4 vCPUs (AMD EPYC).", "VASP, OFR2 relaxation in a fixed cell for the elastic constants, 2 runs (2 atoms, 7×7×7 k-mesh, 3 steps): 98 s to 1.7 min each on 4 vCPUs (AMD EPYC).", "Together these used 15 vCPU-minutes."]}}